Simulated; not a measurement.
{"formula": "Sr2RhAs", "space_group": "Amm2", "property": "band gap", "method": {"name": "HSE06, without phonons or spin–orbit coupling", "program": "dft", "known_error": "In our tests HSE06 closed several narrow gaps, of up to 0.3 eV, and an optical one of 0.75 eV. A zero can also be false where the real crystal has a lower symmetry."}, "structure": {"cell": {"a": 4.561, "b": 4.62, "c": 10.203}, "sites": [["Sr", "2a", 0, 0, 0], ["Sr", "2b", 0.5, 0, 0.2903], ["Rh", "2a", 0, 0, 0.691], ["As", "2b", 0.5, 0, 0.5976]], "relaxed_in": "r²SCAN+rVV10", "starting_structure": "a calculated one from the Alexandria database"}, "values": {"band_gap_eV": 0.0}, "ground_state": {"method": "r²SCAN+rVV10", "program": "dft", "energy_above_hull_meV_per_atom": 132, "band_gap_eV": 0.0, "magnetic_order": "none"}, "run_times": {"this_property": ["HSE06 single point with band energies (4 atoms, 162 k-points, bands at 10 k-points): 20 s on 16 vCPUs (AMD EPYC)."]}}